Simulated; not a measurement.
{"formula": "RaCr2(P2O7)2", "space_group": "P-1", "property": "altermagnetism and spin splitting", "method": {"name": "r²SCAN+U (U = 1 eV on Cr)", "program": "dft", "known_error": "Its classing of a given order agreed with a second analysis for all 137 antiferromagnets in our tests, so it is as sure as the calculated order and structure."}, "notes": ["These values belong to the calculated collinear order, which may well not be the real one, and another order would have others.", "The values leave out spin–orbit coupling.", "The remaining notes are on the crystal's structure and ground state.", "Nearly all the compounds of Ra from which the hull is built are copies of like elements' compounds, so a missing competing phase is likelier than usual.", "In our tests on oxides, the gap in r²SCAN with a U missed measured ones by 0.5 eV on average, and was about as often too wide as too narrow.", "r²SCAN+U can choose the wrong magnetic order, or give one to a crystal that really has none."], "structure": {"cell": {"a": 6.19, "b": 6.234, "c": 7.88, "alpha": 96.83, "beta": 101.27, "gamma": 105.3}, "sites": [["Ra", "1a", 0, 0, 0], ["Cr", "2i", 0.376, 0.6889, 0.2287], ["P", "2i", 0.1814, 0.4636, 0.8051], ["P", "2i", 0.4873, 0.2459, 0.336], ["O", "2i", 0.0675, 0.6764, 0.268], ["O", "2i", 0.2198, 0.6356, 0.9709], ["O", "2i", 0.2544, 0.6077, 0.6591], ["O", "2i", 0.324, 0.3649, 0.2404], ["O", "2i", 0.3269, 0.302, 0.8319], ["O", "2i", 0.4346, 0.0167, 0.2195], ["O", "2i", 0.4727, 0.2359, 0.5222]], "relaxed_in": "r²SCAN+U (U = 1 eV on Cr)", "starting_structure": "a guess, made by putting other elements into another crystal's structure, with its cell estimated from like compounds, by learned potentials and a fit to DFT's volumes"}, "values": {"is_altermagnet": false, "largest_spin_moment_within_a_sphere_μB": 2.42}, "ground_state": {"method": "r²SCAN+U", "program": "dft", "energy_above_hull_meV_per_atom": 0, "magnetic_order": "antiferromagnetic"}, "notes_on_the_results": {"notes": ["In the calculated order, spins are opposed in all of the Cr–Cr pairs at 4.79 Å and in all at 5.08 Å. The real crystal's pattern can be another.", "It isn't an altermagnet, since an inversion takes one spin's atoms to the other's, which makes the two spins' bands the same at every k-point. None of the orders that were searched is one."]}}